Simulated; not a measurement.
{"formula": "PdCu4Au", "space_group": "P2_1/m", "property": "Mössbauer parameters", "of": {"nucleus": "197Au"}, "method": {"name": "r²SCAN", "program": "dft", "known_error": "Those of linear gold(I) were 11 to 38% too small, and those of square-planar gold(III) up to 1.9 mm/s off, most of all where the measured one is near zero."}, "notes": ["Spin–orbit coupling is left out, which can move the gradients at and beside Au. In our tests it moved some heavy elements' by next to nothing, and Bi's in Bi₂Se₃ by over half."], "caution": "The crystal's structure or ground state is in some doubt; see the notes after the results.", "structure": {"cell": {"a": 5.165, "b": 4.151, "c": 7.707, "beta": 108.17}, "sites": [["Pd", "2e", 0.1139, 0.25, 0.418], ["Cu", "2e", 0.0854, 0.25, 0.0776], ["Cu", "2e", 0.1434, 0.25, 0.7691], ["Cu", "2e", 0.5958, 0.25, 0.0929], ["Cu", "2e", 0.619, 0.25, 0.4175], ["Au", "2e", 0.6369, 0.25, 0.7604]], "relaxed_in": "r²SCAN", "starting_structure": "a calculated one from the Alexandria database"}, "values": {"sites": {"Au": {"isomer_shift_mm_per_s": null, "quadrupole_splitting_mm_per_s": -0.18, "Vzz_1e21_V_per_m2": -1.72, "asymmetry": 0.14, "Vzz_axis": "towards a neighbouring Cu"}}}, "ground_state": {"method": "r²SCAN", "program": "dft", "energy_above_hull_meV_per_atom": 38, "magnetic_order": "none"}, "notes_on_the_results": {"notes": ["The parameters are for atoms at rest. Velocities are for the γ ray of 77.3 keV. The splitting has the sign of eQVzz, for the ground level's tabulated quadrupole moment Q of +547 mb (Stone, IAEA, INDC(NDS)-0833, 2021).", "At Au the isomer shift comes out as +2.16 mm/s.", "At Au, a coarser mesh of k-points changes the quadrupole splitting by 0.03 mm/s.", "By Löwdin's projections in the DFT code, Au's d orbitals hold 9.74 electrons, and dxy + dx²−y² − (dxz + dyz)/2 − dz² is +0.01, with z along the axis of Vzz. These counts move charge from anions to cations, so they compare only between sites with like neighbours, and to about 0.03 electron. A positive imbalance makes Vzz more positive, but uneven p orbitals, which aren't counted, often outweigh it.", "The isomer shift is against a source in Pt, from the density at the nucleus by a straight line that is fitted to the measured shifts of 12 sites. It misses those by nearly a fifth of their range, so the shift isn't given as a value.", "The remaining notes are on the crystal's structure and ground state.", "Started from a learned potential's guess instead, DFT relaxes the crystal into another form, with space group P2_1/m and 13.12 Å³ per atom, which is 9 meV per atom lower, and which the energy above the hull doesn't count."]}, "run_times": {"this_property": ["r²SCAN single point with electric field gradients (12 atoms, 1,188 k-points): 68 s on 16 vCPUs (Intel Xeon).", "r²SCAN single point with electric field gradients on a coarser k-mesh as a check (12 atoms, 560 k-points): 99 s on 4 vCPUs (Intel Xeon).", "r²SCAN single point (12 atoms, 560 k-points): 31 s on 16 vCPUs (AMD EPYC).", "Together these used 33 vCPU-minutes."]}}